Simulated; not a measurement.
{"formula": "Li2BiSbTe4", "space_group": "P2/m", "property": "relaxed structure and formation energy", "method": {"name": "r²SCAN+rVV10", "program": "dft"}, "notes": ["A learned potential took the relaxation's first steps, and DFT finished it. No distortion of lower symmetry was looked for, except any that an order of spins or orbitals brings, so the crystal may be unstable against one.", "The values with spin–orbit coupling rest on a further run, with no atom moved. All the others leave it out. In our tests on four compounds of Pb, formation energies lay 0.12 eV per atom below measured enthalpies on average without the coupling, and 0.03 below with it.", "The hull is built from a list of measured and predicted phases of these elements, in the same method. Most of those were relaxed by a learned potential and then loosely by DFT, which in a few left the potential's cell as it was.", "Without spin–orbit coupling, which lowers free atoms of Tl, Pb, Bi and Po, the cohesive energy is too high.", "A label such as Li1 counts that element's sites, in the structure's order.", "Our list of phases has no other structure of this formula, so none was compared.", "Its two gaps alone don't show whether spin–orbit coupling has inverted the bands.", "Without spin–orbit coupling, the gap in r²SCAN+rVV10 of a compound of Pb, Bi or Po can be far wider than the real one, as it is in PbTe and Bi₂Te₃.", "With spin–orbit coupling a gap in r²SCAN+rVV10 is usually too narrow, unless the bands are inverted, so it needn't be nearer the real one than the gap without."], "values": {"formation_energy_eV_per_atom": -0.551, "energy_above_hull_meV_per_atom": 16, "cohesive_energy_eV_per_atom": 2.88, "band_gap_eV": 1.1, "gap_is_direct": false, "least_direct_gap_eV": 1.14, "density_g_per_cm3": 6.19, "volume_Å3_per_atom": 28.67, "magnetic_order": "none", "formation_energy_with_spin_orbit_eV_per_atom": -0.516, "band_gap_with_spin_orbit_eV": 0.49, "least_direct_gap_with_spin_orbit_eV": 0.49, "dimensions_of_bonding": 3, "is_polar": false, "nearest_neighbours_Å": {"Li–Te": 2.99, "Sb–Te": 3.08, "Bi–Te": 3.12}, "neighbours": {"Li1": "6 Te at 3.04 Å [LiTe₆ octahedron]", "Li2": "6 Te (2 at 2.99 and 4 at 3.00 Å) [LiTe₆ octahedron]", "Bi": "6 Te (4 at 3.12 and 2 at 3.13 Å) [BiTe₆ octahedron]", "Sb": "6 Te at 3.08 Å [SbTe₆ octahedron]", "Te1": "3 Li (2 at 3.00 and 1 at 3.04 Å), 1 Sb at 3.08 Å and 2 Bi at 3.12 Å", "Te2": "3 Li (1 at 2.99 and 2 at 3.04 Å), 2 Sb at 3.08 Å and 1 Bi at 3.13 Å"}, "lowest_mixture_of_other_formulas": [{"formula": "BiSb3Te6", "space_group": "Cm", "share_of_atoms": 0.417, "formation_energy_eV_per_atom": -0.167, "structure_is_from": "the Materials Project"}, {"formula": "Li2Te", "space_group": "Fm-3m", "share_of_atoms": 0.375, "formation_energy_eV_per_atom": -1.178, "structure_is_from": "the Materials Project"}, {"formula": "Bi2Te3", "space_group": "R-3m", "share_of_atoms": 0.208, "formation_energy_eV_per_atom": -0.268, "structure_is_from": "the Materials Project"}], "energy_above_that_mixture_meV_per_atom": 16}, "structure": {"cell": {"a": 7.477, "b": 4.336, "c": 7.506, "beta": 109.49}, "sites": [["Li", "1a", 0, 0, 0], ["Li", "1f", 0, 0.5, 0.5], ["Bi", "1e", 0.5, 0.5, 0], ["Sb", "1g", 0.5, 0, 0.5], ["Te", "2m", 0.2384, 0, 0.7412], ["Te", "2n", 0.2416, 0.5, 0.2525]], "relaxed_in": "r²SCAN+rVV10", "before_relaxation": {"source": "a calculated one from the Alexandria database", "space_group": "P2/m", "cell": {"a": 7.511, "b": 4.38, "c": 7.579, "beta": 109.59}, "sites": [["Li", "1a", 0, 0, 0], ["Li", "1f", 0, 0.5, 0.5], ["Bi", "1e", 0.5, 0.5, 0], ["Sb", "1g", 0.5, 0, 0.5], ["Te", "2m", 0.2376, 0, 0.7408], ["Te", "2n", 0.2409, 0.5, 0.2526]]}}, "notes_on_the_results": {"notes": ["Through its 6 Te, Li1 shares edges with 6 Li, 4 Bi and 2 Sb, and corners with 6 Sb. Through its 6 Te, Li2 shares edges with 6 Li, 2 Bi and 4 Sb, and corners with 6 Bi. Through its 6 Te, Bi shares edges with 6 Li, 2 Bi and 4 Sb, and corners with 6 Li. Through its 6 Te, Sb shares edges with 6 Li, 4 Bi and 2 Sb, and corners with 6 Li.", "The formation energy is relative to bcc Li, rhombohedral Bi, rhombohedral Sb and trigonal Te.", "No moments survive from a start with parallel spins.", "The band gap is indirect, from a point near k = (0.47, 0.08, 0.04) to the zone-boundary point k = (0.5, 0, 0). At their nearest, the two edges' k-points lie 0.11 Å⁻¹ apart. The least direct gap lies at the zone-boundary point k = (0.5, 0, 0). Here k is in the reciprocal axes of the conventional cell."], "on_the_method": {"known_error": "On compounds with a large volume per atom in our tests, it missed measured formation enthalpies by 0.06 eV per atom and volumes by 1.7% on average. Its competing phases and elements may have used any of our builds. Put on one zero, their energies agreed within 0.13 meV per atom in nine of ten, but about one magnetic run in fifty ended in another state."}}, "run_times": {"relaxation_and_ground_state": ["The learned potential PET-MAD, first guess at the structure, which DFT may not use (8 atoms): 19 s on 4 vCPUs (AMD EPYC).", "r²SCAN+rVV10 single point, 3 runs (8 atoms): from 4 s (32 k-points) to 9 s (168 k-points) on 4 vCPUs (AMD EPYC), summing to 21 s.", "r²SCAN+rVV10 relaxation (8 atoms, 48 k-points, 5 steps): 8 s on 16 vCPUs (Intel Xeon).", "r²SCAN+rVV10 single point with band energies, 2 runs (8 atoms, 48 k-points): 9 s (bands at 110 k-points) and 15 s (bands at 87 k-points) on 16 vCPUs (Intel Xeon).", "r²SCAN+rVV10 single point with band energies, 2 runs (8 atoms, 48 k-points): 7 s (bands at 17 k-points) and 15 s (bands at 54 k-points) on 4 vCPUs (AMD EPYC).", "r²SCAN+rVV10+SOC single point with band energies, 2 runs (8 atoms, 32 k-points): 8 s (bands at 14 k-points) and 11 s (with a search for the band edges over many further k-points) on 16 vCPUs (Intel Xeon).", "Together these used 18 vCPU-minutes."]}}